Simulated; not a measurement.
{"formula": "NiPtZn2", "space_group": "P4/mmm", "property": "electric field gradients and quadrupole couplings", "method": {"name": "r²SCAN", "program": "our DFT code", "known_error": "These runs use's own PAW data, which differ from the ground state's."}, "notes": ["The gradients are for atoms at rest. Vzz is the tensor's principal value of largest size. A coupling is the size of eQVzz/h, for the isotope's tabulated quadrupole moment Q (Stone, IAEA, INDC(NDS)-0833, 2021).", "Spin–orbit coupling is left out, which can move the gradients at and beside Pt. In our tests it moved some heavy elements' by next to nothing, and Bi's in Bi₂Se₃ by over half.", "We haven't compared a gradient at Pt with measurement, so the known error doesn't cover it."], "caution": "Some of these results are doubtful; see the notes after them.", "values": {"sites": {"Ni": {"Vzz_1e21_V_per_m2": 3.07, "asymmetry": 0.0, "isotope": "61Ni", "quadrupole_coupling_size_MHz": 12.0, "highest_NQR_line_MHz": 6.02}, "Pt": {"Vzz_1e21_V_per_m2": 16.9, "asymmetry": 0.0, "Vzz_axis": "along c"}, "Zn": {"Vzz_1e21_V_per_m2": 3.02, "asymmetry": 0.64, "isotope": "67Zn", "quadrupole_coupling_size_MHz": 8.9, "highest_NQR_line_MHz": 2.5}}}, "structure": {"cell": {"a": 3.866, "c": 3.473}, "sites": [["Ni", "1a", 0, 0, 0], ["Pt", "1c", 0.5, 0.5, 0], ["Zn", "2e", 0, 0.5, 0.5]], "relaxed_in": "r²SCAN", "starting_structure": "a calculated one from the Alexandria database"}, "ground_state": {"method": "r²SCAN", "program": "our DFT code", "energy_above_hull_meV_per_atom": 12, "magnetic_order": "none"}, "repeats": [{"of": "a calculation of field gradients", "report": ["Electric field gradients at Pt, by VASP in r²SCAN, for the crystal at rest. Vzz is the tensor's principal value of largest size, in 10²¹ V/m², and η its asymmetry. Every atom is held where it was in our DFT code's calculation of the field gradients.", "Pt: Vzz = +18.8 along c and η = 0.", "Vzz at other sites: Ni +3.03, Zn +2.78.", "Spin–orbit coupling is left out, which can move the gradients at and beside Pt.", "The number of sites follows from the structure, which the repeat holds, so it isn't checked.", "In our repeats of about 150 crystals, VASP's gradients of over 10²¹ V/m² at Os to Hg differed in size from those of our DFT code by a median 19%, and were the larger four times in five."]}], "notes_on_the_results": {"notes": ["By Löwdin's projections in our DFT code, Pt's d orbitals hold 9.33 electrons, and dxy + dx²−y² − (dxz + dyz)/2 − dz² is −0.02, with z along the axis of Vzz. These counts move charge from anions to cations, so they compare only between sites with like neighbours, and to about 0.03 electron. A positive imbalance makes Vzz more positive, but uneven p orbitals, which aren't counted, often outweigh it.", "The gradient at Pt is what is left of large parts that cancel.", "The gradient at Ni is less sure than the known error says. In our repeats of gradients over 0.3 × 10²¹ V/m² that passed our other checks, our DFT code's and VASP's sizes differed by over a quarter at 17 of 48 sites of Ni, against 4% of the sites of most other elements.", "At Ni and Zn, a coarser mesh of k-points may change the gradient by up to a quarter, or by 0.04 × 10²¹ V/m² where it is small.", "The remaining notes are on the crystal's structure and ground state.", "The crystal lies 12 meV per atom above another structure of this formula, one from OQMD in space group I4/mmm."]}, "run_times": {"this_property": ["Our DFT code, r²SCAN single point with electric field gradients (4 atoms, 19,404 k-points): 83 s on 4 vCPUs (Intel Xeon).", "Our DFT code, r²SCAN single point with electric field gradients on a coarser k-mesh as a check (4 atoms, 7,200 k-points): 50 s on 4 vCPUs (Intel Xeon).", "Our DFT code, r²SCAN single point (4 atoms, 4,056 k-points): 22 s on 4 vCPUs (AMD EPYC).", "Together these used 10 vCPU-minutes."]}}